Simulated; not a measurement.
{"formula": "Ag8TeCl6", "space_group": "R-3", "property": "orbital make-up of the electronic states", "method": {"name": "r²SCAN, with Löwdin's projections of the states", "program": "our DFT code", "known_error": "In our tests on 61 crystals, our DFT code and VASP agreed within 0.05 eV on a centre and 1 point on a share nine times in ten, but another choice of orbitals often changes a share by 10 to 60% of itself, and typically moves a centre by 0.1 eV, or by 0.3 for an early metal's d and 0.7 for a metal's p."}, "notes": ["Our DFT code projects the states on free atoms' orbitals, made orthogonal by Löwdin's method, and our own script averages over energy, so counts and shares are approximate.", "A shell's centre is the mean energy of the middle 80% of its filled states, over all its element's atoms, and its marks are the means around their 10% and 90% points. Its count includes its share of the bonds, so a formally empty shell has one too.", "Energies are from the valence-band top, and states are counted down to −12 eV, or −17 for Te 5s, Te 5p and Cl 3p. A shell may have gaps between its marks, so its centre is a mean and needn't be a level. Weight in a distant band can pull a mark far out, and the centre too.", "The shares of the highest filled and the lowest empty state are means over any states that are degenerate with them. Those within 0.3 eV can differ, since a flatter band nearby can outweigh that state.", "These states are calculated without spin–orbit coupling, which would split Te 5p.", "The remaining notes are on the crystal's structure and ground state.", "r²SCAN puts Cu's and Ag's filled d levels too high, so such a compound's gap is typically 1 to 2 eV too narrow, and can close."], "caution": "Some of these results are doubtful; see the notes after them.", "values": {"filled_shells": {"Ag 4d": {"electrons_per_atom": 9.9, "centre_eV": -2.99, "lower_mark_eV": -4.5, "upper_mark_eV": -1.7}, "Te 5s": {"electrons_per_atom": 1.8, "centre_eV": -11.2, "lower_mark_eV": -11.3, "upper_mark_eV": -8.2}, "Te 5p": {"electrons_per_atom": 4.8, "centre_eV": -2.59, "lower_mark_eV": -5.1, "upper_mark_eV": -0.2}, "Cl 3p": {"electrons_per_atom": 5.6, "centre_eV": -3.51, "lower_mark_eV": -5.0, "upper_mark_eV": -1.3}}, "shares_within_0.3_eV_of_the_valence_band_top_percent": {"Ag 4d": 37, "Te 5p": 31, "Cl 3p": 23, "the rest": 9}, "shares_within_0.3_eV_of_the_conduction_band_bottom_percent": {"Te 5s": 10, "Cl 3p": 5, "Ag 4d": 5, "Te 5p": 3, "the rest": 78}, "shares_of_the_highest_filled_state_percent": {"Ag 4d": 39, "Te 5p": 31, "Cl 3p": 23, "the rest": 7}, "shares_of_the_lowest_empty_state_percent": {"Te 5s": 11, "Ag 4d": 4, "Cl 3p": 1, "the rest": 84}}, "structure": {"cell": {"a": 10.91, "c": 10.012}, "sites": [["Ag", "6c", 0, 0, 0.2939], ["Ag", "18f", 0.0548, 0.2491, 0.1395], ["Te", "3a", 0, 0, 0], ["Cl", "18f", 0.0233, 0.243, 0.6437]], "relaxed_in": "r²SCAN", "starting_structure": "a calculated one from the Alexandria database"}, "ground_state": {"method": "r²SCAN", "program": "our DFT code", "energy_above_hull_meV_per_atom": 31, "magnetic_order": "none"}, "notes_on_the_results": {"notes": ["The rest of the states lies in shells that aren't named, such as most elements' outer s, or in no orbital, as between the atoms. At the conduction-band bottom it is so large that the named shells are a poor description. Most metals' empty p shells aren't projected on, so their neighbours' counts and shares take in part of that weight."]}, "run_times": {"this_property": ["Our DFT code, r²SCAN single point with density of states (15 atoms, 5×5×5 k-mesh, 8×8×8 k-mesh for the density of states): 14 s on 16 vCPUs (AMD EPYC)."]}}